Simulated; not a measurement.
{"formula": "SrCa2LaTe4", "space_group": "P2/m", "property": "plasma frequency and Fermi velocity", "method": {"name": "r²SCAN+rVV10", "program": "The DFT code and BoltzTraP2 26.3.1", "known_error": "In our tests on 28 metals, its plasma frequencies missed the measured ones by 13% in the median and were mostly too high, most of all in the magnets Fe and FeSn, at 1.7 and 2.6 times the measured."}, "notes": ["BoltzTraP2 interpolated the bands from 225 irreducible k-points. The sums over the Fermi surface are at 300 K, without spin–orbit coupling. The plasma frequency is Drude's, unscreened. All electrons are taken to have one mean free path λ, which isn't calculated. Correlations that make electrons heavier are left out."], "structure": {"cell": {"a": 7.888, "b": 4.537, "c": 7.909, "beta": 109.31}, "sites": [["Sr", "1a", 0, 0, 0], ["Ca", "1e", 0.5, 0.5, 0], ["Ca", "1g", 0.5, 0, 0.5], ["La", "1f", 0, 0.5, 0.5], ["Te", "2m", 0.2602, 0, 0.7516], ["Te", "2n", 0.2611, 0.5, 0.2565]], "relaxed_in": "r²SCAN+rVV10", "starting_structure": "a calculated one from the Alexandria database"}, "values": {"plasma_frequency_eV": 2.94, "rms_fermi_velocity_1e5_m_per_s": 6.18, "resistivity_times_mean_free_path_1e-16_ohm_m2": 35.4, "lowest_plasma_frequency_eV": 2.79, "highest_plasma_frequency_eV": 3.1, "resistivity_times_mean_free_path_along_best_axis_1e-16_ohm_m2": 32.3, "resistivity_times_mean_free_path_along_worst_axis_1e-16_ohm_m2": 41.3}, "ground_state": {"method": "r²SCAN+rVV10", "program": "dft", "energy_above_hull_meV_per_atom": 37, "magnetic_order": "none"}, "notes_on_the_results": {"notes": ["The plasma frequency is 3.10 eV along b, 2.93 along [101] and 2.79 along [10−1], with a root mean square of 2.94. On their own k-mesh, these sums have 0.29 states per eV and atom at the Fermi level.", "The resistivity times λ is 32.3 × 10⁻¹⁶ Ω m² along b, 33.8 along [101] and 41.3 along [10−1], with a harmonic mean of 35.4."]}, "run_times": {"this_property": ["r²SCAN+rVV10 single point with band energies, 3 runs (8 atoms, 168 k-points): from 10 s (bands at 78 k-points) to 19 s (bands at 320 k-points) on 16 vCPUs (AMD EPYC), summing to 42 s.", "BoltzTraP2, band interpolation and Boltzmann transport, 2 runs (8 atoms): 2 s (2 bands, 78 irreducible k-points) and 2 s (3 bands, 225 irreducible k-points) on 4 vCPUs (AMD EPYC).", "Together these used 11 vCPU-minutes."]}}